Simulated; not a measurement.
{"formula": "Na2TlIrF8", "space_group": "Cmmm", "property": "band gap", "method": {"name": "HSE06, without phonons or spin–orbit coupling, but for the values that name the coupling", "program": "dft", "known_error": "We have no test on such crystals, and in our tests on nine compounds of Pd, Pt or Ir without moments, none an oxide, fluoride or chloride, HSE06 missed the measured gap by 0.3 eV on average, either way."}, "notes": ["In our tests on eight semiconductors of Ru or Ir, HSE06's gaps were 0.3 eV wider than measured on average, and r²SCAN's were the nearer in six.", "The change that spin–orbit coupling makes to the gap is from HSE06 made self-consistent with it.", "In our tests on five halides of Tl or Pb, HSE06's gap with the coupling was 0.4 to 1.0 eV narrower than the measured one."], "structure": {"cell": {"a": 6.995, "b": 7.165, "c": 6.87}, "sites": [["Na", "4k", 0, 0, 0.2631], ["Tl", "2b", 0.5, 0, 0], ["Ir", "2c", 0.5, 0, 0.5], ["F", "4g", 0.1991, 0, 0], ["F", "4h", 0.2152, 0, 0.5], ["F", "8n", 0, 0.3211, 0.2764]], "relaxed_in": "r²SCAN", "starting_structure": "a calculated one from the Alexandria database"}, "values": {"band_gap_eV": 1.63, "gap_type": "direct", "valence_top_at": "Γ", "conduction_bottom_at": "Γ", "least_direct_gap_eV": 1.63, "band_gap_with_spin_orbit_eV": 1.33, "gap_type_with_spin_orbit": "indirect", "least_direct_gap_with_spin_orbit_eV": 1.37}, "ground_state": {"method": "r²SCAN", "program": "dft", "energy_above_hull_meV_per_atom": 62, "band_gap_eV": 0.53, "band_gap_with_spin_orbit_eV": 0.36, "magnetic_order": "none"}, "notes_on_the_results": {"notes": ["The coupling changes the ground state's gap by at most a third, and on average narrows its direct gaps by under a third of the least one, so the bands are taken not to be inverted by it.", "The remaining notes are on the crystal's structure and ground state.", "The crystal's relaxation began in space group P2/m with 12 atoms in the primitive cell, and ended within 0.03 Å of the higher symmetry of space group Cmmm."]}, "run_times": {"this_property": ["HSE06 single point with band energies, 2 runs (12 atoms): 11 s (60 k-points, bands at 6 k-points) and 18 s (108 k-points, bands at 4 k-points) on 16 vCPUs (AMD EPYC).", "HSE06+SOC single point (12 atoms, 60 k-points): 3.3 min on 16 vCPUs (Intel Xeon).", "Together these used 61 vCPU-minutes."]}}